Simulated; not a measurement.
{"formula": "LiCaSn", "space_group": "P-6m2", "property": "optical response and colour of a metal", "method": {"name": "r²SCAN", "program": "dft", "known_error": "In our tests on 21 metals, its reflectance near 633 nm missed the measured one by 4 percentage points in the median, but by 19 to 28 in copper, TiN and AuAl₂, and in an earlier test by 38 in VN."}, "notes": ["The spectrum is that of independent particles, without local fields or spin–orbit coupling. The free electrons' damping isn't calculated, but taken as 0.1 eV. The transitions between bands are smeared by 0.1 eV, and their lifetimes, which would smooth peaks and dips, are left out.", "A reflectance is a flat surface's at normal incidence, and the colour is that of its mirror reflection in daylight. They and ε are means over polarisations. The film is free-standing and has that mean ε, and the sunlight is AM1.5G. The sphere is far smaller than the wavelength, and a value for a range is a mean over photon energy.", "The lowest plasmon is taken as the first energy at which ε₁ rises through zero with an ε₂ under 2, or under 5 if that zero is sharp. The strongest peak of energy loss can lie far higher. Over 8 eV ε₁ often grazes zero, so the plasmon can be many eV wide, and another zero could have counted. Its energy hasn't been tested against measurement."], "values": {"unscreened_plasma_energy_of_free_electrons_eV": 2.52, "least_unscreened_plasma_energy_over_polarisations_eV": 2.41, "polarisation_of_plasmon_and_onset": "none, as they are those of the mean ε", "lowest_plasmon_eV": 12.12, "interband_onset_eV": null, "reflectance_percent": {"450 nm": 53, "550 nm": 48, "633 nm": 43, "650 nm": 43}, "permittivity_at_633_nm": {"ε1": 8.2, "ε2": 14}, "interband_ε2": {"0.5 eV": 15, "0.75 eV": 6.0, "1 eV": 3.6, "1.25 eV": 4.7, "1.5 eV": 16, "2 eV": 14, "3 eV": 7.6, "5 eV": 6.2}, "colour_CIELAB": {"L*": 75, "a*": -5, "b*": -5, "C*": 7}, "sunlight_absorbed_by_an_opaque_piece_percent": 57, "daylight_through_a_10_nm_film_percent": 24, "width_of_hyperbolic_range_eV": 0.0, "absorption_of_a_small_sphere_in_water_um2_per_um3": {"400 to 700 nm": 16, "700 to 1350 nm": 4.5}, "mean_interband_ε2_from_800_to_2500_nm": 7.4}, "structure": {"cell": {"a": 4.902, "c": 10.809}, "sites": [["Li", "1a", 0, 0, 0], ["Li", "2h", "1/3", "2/3", 0.303], ["Ca", "1f", "2/3", "1/3", 0.5], ["Ca", "2i", "2/3", "1/3", 0.1672], ["Sn", "1c", "1/3", "2/3", 0], ["Sn", "2g", 0, 0, 0.3538]], "relaxed_in": "r²SCAN", "starting_structure": "a calculated one from the Materials Project"}, "ground_state": {"method": "r²SCAN", "program": "dft", "energy_above_hull_meV_per_atom": 0, "magnetic_order": "none"}, "notes_on_the_results": {"notes": ["The free electrons' plasma energy is 2.52 eV (2.6 across c and 2.4 along c). The mean ε₁ first rises through zero at 0.79 eV, but with an ε₂ of 7.1 that is too damped to count as a plasmon. The lowest zero that is sharp, or has little loss, is the plasmon at 12.12 eV. By axis, the lowest plasmons are: none under 8 eV (a zero at 0.85 eV is too damped) across c and 0.77 eV along c.", "Up to 8 eV, the mean ε₂ of the transitions between bands has local peaks of 23 at 2.4 eV and 12 at 4.2 eV. It is already over 1 at 0.3 eV, the lowest energy that is looked at, so no onset is given. A clear window, in which it stays under 1 just above the plasmon, is looked for only where the plasmon lies under 5 eV.", "At 633 nm, by axis, ε is 11 + 9.4i across c and 2.2 + 24i along c. Depending on the polarisation, it reflects 37% across c and 55% along c, a contrast of 18 points.", "Between 0.5 and 5 eV, a small sphere of it in water absorbs with its most prominent peak at 0.74 eV, where its cross-section for each volume is 11 μm² per μm³ and ε is −2.4 + 5.5i for the polarisation that absorbs most. By 5 eV that cross-section has risen further, to 87. The sphere's plasmon needs ε₁ near −3.5 and a small ε₂.", "From 2.97 eV to 3.83 eV, ε₁ is negative for one polarisation and positive for another, and that is the widest of several such stretches. But to count as hyperbolic it has to be larger in size than ε₂ in both, and no such range is 0.05 eV wide. Within that stretch it comes nearest at 3.42 eV, where ε is 3.4 + 6.8i across c and −2.9 + 6.0i along c.", "The remaining notes are on the crystal's structure and ground state.", "The crystal's relaxation began in space group P3m1 with 9 atoms in the primitive cell, and ended within 0.03 Å of the higher symmetry of space group P-6m2."]}, "run_times": {"this_property": ["r²SCAN single point with independent-particle optics (9 atoms, 300 k-points, 78 empty bands): 14 min on 16 vCPUs (AMD EPYC)."]}}